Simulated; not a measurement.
{"material": "HfRu on F-terminated diamond(110)", "family": "contacts to diamond", "design": {"semiconductor": "diamond", "face": "(110)", "contact": "HfRu", "termination": "F"}, "name": "HfRu on F-terminated diamond(110)", "semiconductor": "diamond", "semiconductor_face": "(110)", "contact": "HfRu", "contact_structure": "relaxed from COD 1538250", "contact_space_group": "Pm-3m", "spin": "none, so any magnetic order is left out", "terminating_element": "F", "segregated_element": null, "method": "Periodic cells of alternating semiconductor and contact, each with two interfaces and its own orientation of the contact, which takes the strain. The learned potential PET-MAD chose each cell's endings and arrangement. Our DFT code then relaxed all but the semiconductor's middle in r²SCAN (PAW, 480 eV). A barrier joins r²SCAN's Fermi level to the bulk's HSE06 band edges through the electrostatic potential in that middle, with spin–orbit coupling in the valence edge. It and the interface energy are means of the cell's two interfaces. The interface energy is against the bulk semiconductor and the strained contact, whose strain energy is the learned potential's, at the chemical potentials given, which are in the middle of any range that is left free, and against the pure element for any added atoms. That with no reservoir has each cell at the potentials that favour it least, of those that the two crystals allow. A relaxation has settled once its forces are under 0.12 eV/Å and the next step promises under 0.03 eV, or once they are under 0.35 eV/Å and two steps have gained under 0.03 eV.", "check_against_measurements": {"summary": "This method failed its comparison with measurements on such contacts. Against published hole barriers of 38 contacts on bare or terminated diamond, it was 0.62 eV off (root mean square), and 0.31 eV too high on average. The difference between two contacts or terminations was 0.66 eV off, which ties with the 0.67 eV of predicting none. Compounds and interface energies are unchecked. That comparison came before terminated faces were made to keep their order, and a rerun of most of those cases was no better. The calculated gap is 5.30 eV, against a measured 5.47 (as quoted by Baumann and Nemanich, Journal of Applied Physics 83, 2072, 1998). So these values are this method's, and aren't known to be a real contact's.", "properties": {}}, "notes": ["with one cell, the barrier is that of the arrangement found, and another search could give a different one", "the interface energy includes the added atoms' binding, against their own gas or crystal, so it can be negative", "every interface is clean and at 0 K; the search lets the outer 3 to 4 Å of each crystal mix, which for a reactive metal can take up most or all of the contact, as that may be only 11 Å thick", "the search is short and can miss the lowest arrangement, and the barriers have no image lowering or band bending", "the k-mesh is shifted to leave out the zone's centre, so states at a band's very edge aren't sampled; a negative barrier means that the Fermi level lies in the band, and its size is rough", "VASP supplied the band edges' small steps from the k-mesh to the true extrema, and the spin–orbit shift", "each face has one terminating atom for each of its outer atoms, and the search favoured arrangements that keep that layer on it under the contact"], "caution": "Some of these results are doubtful; see the notes after them.", "electron_barrier_eV": 3.04, "hole_barrier_eV": 2.26, "hse06_band_gap_eV": 5.3, "interface_energy_J_per_m2": -4.39, "interface_energy_with_no_reservoir_J_per_m2": -4.0, "values_are": "means over the cells", "cells_without_a_result": 0, "barrier_standard_error_eV": 0.23, "barrier_standard_error_is": "from the 0.23 eV by which such a contact's cells usually scatter", "chemical_potentials_against_the_elements_eV": {"C": 0.0, "Hf": -0.86, "Ru": -0.86}, "cells": [{"contact_face": "(100)", "contact_strains_percent": [4.6, -1.4], "area_angstrom2": 53.8, "formula": "C180F24Hf23Ru20", "electron_barrier_eV": 3.04, "hole_barrier_eV": 2.26, "interface_energy_J_per_m2": -4.39, "rough_electron_barriers_at_the_semiconductors_upper_and_lower_faces_from_the_field_in_its_middle_eV": [3.09, 2.99], "k_mesh": [4, 4, 1], "largest_force_eV_per_angstrom": 0.423, "relaxation_settled": false, "thickest_mixed_layer_angstrom": 0.0, "contact_atoms": 43, "contact_atoms_over_3.6_angstrom_from_the_semiconductors": 43, "structure_from_the_learned_potential": {"lattice_angstrom": [[0.0, 7.121, 0.0], [-7.553, 0.0, 0.0], [-1.545, -0.774, 37.118]], "species": ["Hf", "Hf", "Hf", "Hf", "Hf", "Ru", "Ru", "Ru", "Ru", "Ru", "Hf", "Hf", "Hf", "Hf", "F", "F", "F", "F", "F", "F", "F", "F", "F", "F", "F", "F", "C", "C", "C", "C", "C", "C", "C", "C", "C", "C", "C", "C", "C", "C", "C", "C", "C", "C", "C", "C", "C", "C", "C", "C", "C", "C", "C", "C", "C", "C", "C", "C", "C", "C", "C", "C", "C", "C", "C", "C", "C", "C", "C", "C", "C", "C", "C", "C", "C", "C", "C", "C", "C", "C", "C", "C", "C", "C", "C", "C", "C", "C", "C", "C", "C", "C", "C", "C", "C", "C", "C", "C", "C", "C", "C", "C", "C", "C", "C", "C", "C", "C", "C", "C", "C", "C", "C", "C", "C", "C", "C", "C", "C", "C", "C", "C", "C", "C", "C", "C", "C", "C", "C", "C", "C", "C", "C", "C", "C", "C", "C", "C", "C", "C", "C", "C", "C", "C", "C", "C", "C", "C", "C", "C", "C", "C", "C", "C", "C", "C", "C", "C", "C", "C", "C", "C", "C", "C", "C", "C", "C", "C", "C", "C", "C", "C", "C", "C", "C", "C", "C", "C", "C", "C", "C", "C", "C", "C", "C", "C", "C", "C", "C", "C", "C", "C", "C", "C", "C", "C", "C", "C", "C", "C", "C", "C", "C", "C", "C", "C", "F", "F", "F", "F", "F", "F", "F", "F", "F", "F", "F", "F", "Hf", "Hf", "Hf", "Hf", "Ru", "Ru", "Ru", "Ru", "Ru", "Hf", "Hf", "Hf", "Hf", "Hf", "Ru", "Ru", "Ru", "Ru", "Ru", "Hf", "Hf", "Hf", "Hf", "Hf", "Ru", "Ru", "Ru", "Ru", "Ru"], "cartesian_positions_angstrom": [[-2.656, 0.117, -16.007], [-4.173, 2.97, -15.978], [-5.685, 5.83, -15.979], [-7.194, 1.565, -15.97], [-1.148, 4.406, -15.765], [-3.53, 5.11, -14.352], [-1.959, 2.163, -14.347], [-6.337, 3.67, -14.341], [-0.309, 6.644, -14.338], [-4.917, 0.845, -14.218], [-2.563, -0.105, -12.92], [-3.976, 2.962, -12.803], [-7.315, 1.797, -12.815], [-5.845, 5.786, -12.808], [-1.28, 1.297, -10.653], [-3.789, 1.297, -10.662], [-6.272, 1.28, -10.652], [-6.303, 4.845, -10.644], [-7.534, 3.126, -10.695], [-2.52, 3.146, -10.688], [-3.768, 4.846, -10.618], [-1.25, 4.858, -10.625], [-2.506, 6.708, -10.651], [-7.531, 6.707, -10.632], [-5.027, 6.672, -10.671], [-5.065, 3.139, -10.655], [-1.251, 5.368, -9.363], [-2.526, 2.641, -9.388], [-1.263, 1.819, -9.372], [-3.773, 5.371, -9.351], [-3.777, 1.811, -9.368], [-6.301, 1.81, -9.363], [-0.001, 2.64, -9.384], [-6.294, 5.373, -9.357], [0.005, 6.196, -9.356], [-2.51, 6.188, -9.351], [-5.035, 6.191, -9.358], [-5.039, 2.631, -9.356], [-1.258, 4.434, -8.174], [-2.517, 3.577, -8.186], [-1.26, 0.878, -8.183], [-3.773, 4.434, -8.173], [-5.037, 0.018, -8.18], [0.002, 3.579, -8.188], [-6.29, 4.432, -8.181], [-2.515, 0.018, -8.185], [-3.775, 0.87, -8.183], [-6.297, 0.873, -8.179], [-0.001, 0.017, -8.176], [-5.032, 3.577, -8.179], [-2.52, 2.668, -6.922], [-1.258, 5.344, -6.917], [-0.001, 2.668, -6.923], [-3.772, 5.341, -6.918], [-3.779, 1.777, -6.923], [-6.297, 5.342, -6.922], [-1.259, 1.781, -6.921], [-6.296, 1.779, -6.92], [-5.035, 6.227, -6.917], [-2.515, 6.232, -6.917], [0.0, 6.229, -6.918], [-5.037, 2.666, -6.92], [-2.515, 3.561, -5.661], [-3.776, 4.447, -5.661], [-5.038, 0.001, -5.661], [-1.26, 4.449, -5.662], [-1.258, 0.892, -5.66], [-0.004, 3.561, -5.663], [-6.293, 0.889, -5.66], [-7.552, 0.001, -5.665], [-3.778, 0.884, -5.664], [-6.294, 4.449, -5.666], [-2.516, 0.004, -5.659], [-5.037, 3.558, -5.661], [-3.774, 5.345, -4.404], [-0.002, 2.669, -4.4], [-6.289, 5.343, -4.406], [-5.033, 6.23, -4.404], [-2.519, 2.665, -4.401], [-7.55, 6.227, -4.407], [-1.259, 5.344, -4.405], [-5.036, 2.667, -4.403], [-1.261, 1.785, -4.401], [-6.296, 1.783, -4.402], [-2.516, 6.229, -4.404], [-3.776, 1.78, -4.405], [0.0, 0.0, -3.147], [-1.259, 4.451, -3.147], [0.0, 3.561, -3.147], [-1.259, 0.89, -3.147], [-5.036, 0.0, -3.147], [-6.294, 4.451, -3.147], [-5.036, 3.561, -3.147], [-6.294, 0.89, -3.147], [-2.518, 0.0, -3.147], [-3.777, 4.451, -3.147], [-2.518, 3.561, -3.147], [-3.777, 0.89, -3.147], [-6.294, 1.78, -1.888], [0.0, 6.231, -1.888], [-6.294, 5.341, -1.888], [0.0, 2.67, -1.888], [-3.777, 1.78, -1.888], [-5.036, 6.231, -1.888], [-3.777, 5.341, -1.888], [-5.036, 2.67, -1.888], [-1.259, 1.78, -1.888], [-2.518, 6.231, -1.888], [-1.259, 5.341, -1.888], [-2.518, 2.67, -1.888], [-5.036, 3.561, -0.629], [-6.294, 0.89, -0.629], [-5.036, 0.0, -0.629], [-6.294, 4.451, -0.629], [-2.518, 3.561, -0.629], [-3.777, 0.89, -0.629], [-2.518, 0.0, -0.629], [-3.777, 4.451, -0.629], [0.0, 3.561, -0.629], [-1.259, 0.89, -0.629], [0.0, 0.0, -0.629], [-1.259, 4.451, -0.629], [-3.777, 5.341, 0.629], [-5.036, 2.67, 0.629], [-3.777, 1.78, 0.629], [-5.036, 6.231, 0.629], [-1.259, 5.341, 0.629], [-2.518, 2.67, 0.629], [-1.259, 1.78, 0.629], [-2.518, 6.231, 0.629], [-6.294, 5.341, 0.629], [-7.553, 2.67, 0.629], [-6.294, 1.78, 0.629], [-7.553, 6.231, 0.629], [-2.518, 0.0, 1.888], [-3.777, 4.451, 1.888], [-2.518, 3.561, 1.888], [-3.777, 0.89, 1.888], [0.0, 0.0, 1.888], [-1.259, 4.451, 1.888], [0.0, 3.561, 1.888], [-1.259, 0.89, 1.888], [-5.036, 0.0, 1.888], [-6.294, 4.451, 1.888], [-5.036, 3.561, 1.888], [-6.294, 0.89, 1.888], [-1.259, 1.78, 3.147], [-2.518, 6.231, 3.147], [-1.259, 5.341, 3.147], [-2.518, 2.67, 3.147], [-6.294, 1.78, 3.147], [-7.553, 6.231, 3.147], [-6.294, 5.341, 3.147], [-7.553, 2.67, 3.147], [-3.777, 1.78, 3.147], [-5.036, 6.231, 3.147], [-3.777, 5.341, 3.147], [-5.036, 2.67, 3.147], [-7.552, 0.005, 4.408], [-5.038, 0.003, 4.404], [-6.293, 0.892, 4.41], [-3.78, 4.449, 4.409], [-5.039, 3.566, 4.406], [-7.556, 3.564, 4.401], [-2.52, 3.567, 4.405], [-1.257, 0.89, 4.406], [-1.261, 4.45, 4.405], [-3.779, 0.887, 4.404], [-2.517, 0.005, 4.4], [-6.297, 4.451, 4.401], [-0.003, 2.671, 5.661], [-3.777, 1.783, 5.66], [-6.293, 5.346, 5.663], [-6.298, 1.785, 5.666], [-2.517, 2.67, 5.658], [-1.261, 1.782, 5.66], [-2.518, 6.23, 5.66], [-5.032, 6.23, 5.66], [-5.036, 2.67, 5.661], [-7.554, 6.228, 5.663], [-1.261, 5.345, 5.664], [-3.777, 5.345, 5.668], [-7.555, 3.579, 6.92], [-6.292, 4.434, 6.925], [-5.034, 3.579, 6.928], [-1.257, 4.434, 6.93], [-3.778, 0.875, 6.92], [-2.517, 3.579, 6.922], [-1.258, 0.874, 6.928], [-5.034, 0.016, 6.924], [-2.518, 0.014, 6.928], [-7.555, 0.015, 6.926], [-6.292, 0.87, 6.927], [-3.775, 4.436, 6.935], [-1.261, 1.83, 8.089], [-5.031, 2.639, 8.104], [-7.549, 2.645, 8.1], [-6.295, 5.378, 8.105], [-3.776, 1.815, 8.097], [-5.031, 6.197, 8.106], [-7.552, 6.201, 8.117], [-6.292, 1.819, 8.106], [-2.522, 2.649, 8.113], [-2.514, 6.198, 8.123], [-1.254, 5.373, 8.127], [-3.774, 5.376, 8.132], [-7.555, 3.164, 9.371], [-2.514, 3.172, 9.374], [-5.029, 3.162, 9.402], [-2.521, 6.734, 9.402], [-5.053, 6.73, 9.399], [-7.535, 6.716, 9.414], [-3.781, 1.319, 9.382], [-6.268, 4.872, 9.403], [-1.249, 1.314, 9.398], [-6.294, 1.324, 9.419], [-1.248, 4.882, 9.43], [-3.785, 4.897, 9.444], [-7.415, 5.062, 11.538], [-5.566, 2.234, 11.553], [-4.08, 6.219, 11.556], [-1.285, 1.006, 11.656], [-6.475, 0.06, 12.964], [-3.532, 1.376, 13.069], [-5.056, 4.354, 13.081], [-1.877, 5.856, 13.086], [-0.311, 2.913, 13.09], [-2.692, 3.617, 14.502], [-4.201, 6.458, 14.712], [-7.223, 5.053, 14.72], [-5.709, 2.192, 14.722], [-1.187, 0.783, 14.748], [-1.944, 5.746, 16.32], [-0.432, 2.917, 16.322], [-6.469, 0.061, 16.317], [-4.946, 4.327, 16.316], [-3.439, 1.497, 16.314], [-2.692, 3.624, 17.928], [-1.188, 0.776, 17.939], [-7.23, 5.04, 17.93], [-5.708, 2.209, 17.93], [-4.196, 6.471, 17.92], [-1.944, 5.75, 19.543], [-0.436, 2.92, 19.544], [-6.467, 0.065, 19.542], [-4.95, 4.33, 19.537], [-3.439, 1.5, 19.54]]}, "structure_relaxed_in_r2scan": {"lattice_angstrom": [[0.0, 7.121, 0.0], [-7.553, 0.0, 0.0], [-2.39, -1.464, 38.902]], "species": ["Hf", "Hf", "Hf", "Hf", "Hf", "Ru", "Ru", "Ru", "Ru", "Ru", "Hf", "Hf", "Hf", "Hf", "F", "F", "F", "F", "F", "F", "F", "F", "F", "F", "F", "F", "C", "C", "C", "C", "C", "C", "C", "C", "C", "C", "C", "C", "C", "C", "C", "C", "C", "C", "C", "C", "C", "C", "C", "C", "C", "C", "C", "C", "C", "C", "C", "C", "C", "C", "C", "C", "C", "C", "C", "C", "C", "C", "C", "C", "C", "C", "C", "C", "C", "C", "C", "C", "C", "C", "C", "C", "C", "C", "C", "C", "C", "C", "C", "C", "C", "C", "C", "C", "C", "C", "C", "C", "C", "C", "C", "C", "C", "C", "C", "C", "C", "C", "C", "C", "C", "C", "C", "C", "C", "C", "C", "C", "C", "C", "C", "C", "C", "C", "C", "C", "C", "C", "C", "C", "C", "C", "C", "C", "C", "C", "C", "C", "C", "C", "C", "C", "C", "C", "C", "C", "C", "C", "C", "C", "C", "C", "C", "C", "C", "C", "C", "C", "C", "C", "C", "C", "C", "C", "C", "C", "C", "C", "C", "C", "C", "C", "C", "C", "C", "C", "C", "C", "C", "C", "C", "C", "C", "C", "C", "C", "C", "C", "C", "C", "C", "C", "C", "C", "C", "C", "C", "C", "C", "C", "C", "C", "C", "C", "C", "C", "F", "F", "F", "F", "F", "F", "F", "F", "F", "F", "F", "F", "Hf", "Hf", "Hf", "Hf", "Ru", "Ru", "Ru", "Ru", "Ru", "Hf", "Hf", "Hf", "Hf", "Hf", "Ru", "Ru", "Ru", "Ru", "Ru", "Hf", "Hf", "Hf", "Hf", "Hf", "Ru", "Ru", "Ru", "Ru", "Ru"], "cartesian_positions_angstrom": [[-1.608, 0.522, -16.608], [-3.136, 3.369, -16.615], [-4.661, 6.231, -16.61], [-6.179, 1.961, -16.593], [-0.116, 4.803, -16.431], [-2.512, 5.479, -15.032], [-0.943, 2.546, -14.938], [-5.296, 4.099, -15.028], [0.764, 7.055, -14.946], [-3.884, 1.241, -14.968], [-1.53, 0.3, -13.47], [-3.113, 3.326, -13.421], [-6.166, 2.19, -13.414], [-4.604, 6.284, -13.412], [-1.355, 1.079, -10.558], [-3.76, 1.158, -10.545], [-6.22, 1.385, -10.754], [-6.198, 4.64, -10.548], [-7.688, 3.12, -10.705], [-2.478, 3.071, -10.712], [-3.819, 4.753, -10.597], [-1.353, 4.948, -10.731], [-2.968, 6.766, -12.163], [-7.427, 6.656, -10.709], [-5.094, 6.639, -10.706], [-4.714, 2.915, -12.134], [-1.31, 5.437, -9.44], [-2.526, 2.623, -9.401], [-1.284, 1.763, -9.367], [-3.753, 5.406, -9.381], [-3.806, 1.84, -9.37], [-6.247, 1.886, -9.44], [-0.019, 2.618, -9.435], [-6.275, 5.316, -9.368], [0.014, 6.173, -9.434], [-2.532, 6.228, -9.299], [-5.036, 6.182, -9.398], [-5.025, 2.672, -9.307], [-1.268, 4.445, -8.226], [-2.52, 3.579, -8.214], [-1.264, 0.865, -8.168], [-3.778, 4.446, -8.18], [-5.038, 0.023, -8.214], [-0.014, 3.566, -8.219], [-6.296, 4.426, -8.164], [-2.528, 0.004, -8.158], [-3.779, 0.89, -8.168], [-6.295, 0.885, -8.237], [0.005, 0.004, -8.219], [-5.032, 3.565, -8.159], [-2.519, 2.668, -6.932], [-1.265, 5.347, -6.941], [-0.007, 2.666, -6.942], [-3.777, 5.344, -6.921], [-3.783, 1.781, -6.914], [-6.303, 5.337, -6.922], [-1.26, 1.775, -6.921], [-6.297, 1.785, -6.946], [-5.042, 6.228, -6.936], [-2.525, 6.237, -6.895], [-0.002, 6.23, -6.94], [-5.037, 2.673, -6.897], [-2.519, 3.563, -5.673], [-3.782, 4.449, -5.665], [-5.042, 0.002, -5.675], [-1.261, 4.452, -5.677], [-1.264, 0.888, -5.662], [-0.004, 3.563, -5.677], [-6.3, 0.892, -5.68], [-7.556, 0.002, -5.674], [-3.78, 0.891, -5.657], [-6.297, 4.45, -5.662], [-2.523, -0.003, -5.648], [-5.04, 3.557, -5.654], [-3.78, 5.339, -4.407], [-0.005, 2.671, -4.412], [-6.299, 5.34, -4.407], [-5.04, 6.23, -4.41], [-2.52, 2.67, -4.409], [-7.555, 6.231, -4.411], [-1.26, 5.341, -4.409], [-5.041, 2.672, -4.399], [-1.261, 1.78, -4.407], [-6.3, 1.781, -4.41], [-2.521, 6.229, -4.398], [-3.782, 1.781, -4.403], [0.0, 0.0, -3.147], [-1.259, 4.451, -3.147], [0.0, 3.561, -3.147], [-1.259, 0.89, -3.147], [-5.036, 0.0, -3.147], [-6.294, 4.451, -3.147], [-5.036, 3.561, -3.147], [-6.294, 0.89, -3.147], [-2.518, 0.0, -3.147], [-3.777, 4.451, -3.147], [-2.518, 3.561, -3.147], [-3.777, 0.89, -3.147], [-6.294, 1.78, -1.888], [0.0, 6.231, -1.888], [-6.294, 5.341, -1.888], [0.0, 2.67, -1.888], [-3.777, 1.78, -1.888], [-5.036, 6.231, -1.888], [-3.777, 5.341, -1.888], [-5.036, 2.67, -1.888], [-1.259, 1.78, -1.888], [-2.518, 6.231, -1.888], [-1.259, 5.341, -1.888], [-2.518, 2.67, -1.888], [-5.036, 3.561, -0.629], [-6.294, 0.89, -0.629], [-5.036, 0.0, -0.629], [-6.294, 4.451, -0.629], [-2.518, 3.561, -0.629], [-3.777, 0.89, -0.629], [-2.518, 0.0, -0.629], [-3.777, 4.451, -0.629], [0.0, 3.561, -0.629], [-1.259, 0.89, -0.629], [0.0, 0.0, -0.629], [-1.259, 4.451, -0.629], [-3.777, 5.341, 0.629], [-5.036, 2.67, 0.629], [-3.777, 1.78, 0.629], [-5.036, 6.231, 0.629], [-1.259, 5.341, 0.629], [-2.518, 2.67, 0.629], [-1.259, 1.78, 0.629], [-2.518, 6.231, 0.629], [-6.294, 5.341, 0.629], [-7.553, 2.67, 0.629], [-6.294, 1.78, 0.629], [-7.553, 6.231, 0.629], [-2.518, 0.0, 1.888], [-3.777, 4.451, 1.888], [-2.518, 3.561, 1.888], [-3.777, 0.89, 1.888], [0.0, 0.0, 1.888], [-1.259, 4.451, 1.888], [0.0, 3.561, 1.888], [-1.259, 0.89, 1.888], [-5.036, 0.0, 1.888], [-6.294, 4.451, 1.888], [-5.036, 3.561, 1.888], [-6.294, 0.89, 1.888], [-1.259, 1.78, 3.147], [-2.518, 6.231, 3.147], [-1.259, 5.341, 3.147], [-2.518, 2.67, 3.147], [-6.294, 1.78, 3.147], [-7.553, 6.231, 3.147], [-6.294, 5.341, 3.147], [-7.553, 2.67, 3.147], [-3.777, 1.78, 3.147], [-5.036, 6.231, 3.147], [-3.777, 5.341, 3.147], [-5.036, 2.67, 3.147], [-7.553, 0.001, 4.398], [-5.034, -0.002, 4.407], [-6.289, 0.892, 4.395], [-3.781, 4.449, 4.418], [-5.037, 3.561, 4.411], [-7.557, 3.566, 4.399], [-2.527, 3.559, 4.419], [-1.261, 0.89, 4.398], [-1.266, 4.447, 4.416], [-3.777, 0.887, 4.418], [-2.517, -0.001, 4.408], [-6.297, 4.45, 4.4], [0.0, 2.656, 5.661], [-3.781, 1.785, 5.69], [-6.304, 5.332, 5.642], [-6.293, 1.782, 5.632], [-2.52, 2.672, 5.686], [-1.264, 1.78, 5.642], [-2.523, 6.227, 5.676], [-5.044, 6.224, 5.67], [-5.037, 2.676, 5.675], [-7.556, 6.226, 5.656], [-1.259, 5.335, 5.676], [-3.78, 5.343, 5.69], [-7.537, 3.562, 6.87], [-6.305, 4.43, 6.942], [-5.046, 3.581, 6.944], [-1.242, 4.408, 6.98], [-3.795, 0.873, 6.968], [-2.517, 3.562, 6.969], [-1.252, 0.898, 6.899], [-5.056, 0.01, 6.927], [-2.512, 0.016, 6.923], [-7.552, 0.016, 6.895], [-6.313, 0.902, 6.894], [-3.777, 4.442, 6.986], [-1.284, 1.782, 8.077], [-5.112, 2.632, 8.17], [-7.592, 2.289, 8.503], [-6.312, 5.349, 8.085], [-3.814, 1.818, 8.21], [-5.103, 6.188, 8.144], [-7.509, 6.22, 8.112], [-6.32, 1.826, 8.033], [-2.504, 2.593, 8.198], [-2.483, 6.23, 8.143], [-1.212, 5.386, 8.162], [-3.781, 5.423, 8.204], [-7.542, 2.911, 9.667], [-2.473, 3.211, 9.393], [-5.224, 3.296, 9.361], [-2.388, 6.906, 9.317], [-5.206, 6.864, 9.329], [-7.531, 6.967, 9.278], [-3.845, 1.378, 9.502], [-5.636, 5.377, 11.35], [-1.733, 1.439, 11.038], [-6.678, 1.131, 11.367], [-1.104, 4.886, 9.432], [-3.767, 4.971, 9.497], [-7.069, 4.791, 12.746], [-5.416, 1.875, 12.765], [-4.099, 5.949, 12.719], [-0.928, 0.771, 12.622], [-6.24, -0.275, 14.317], [-3.392, 1.056, 14.279], [-4.856, 4.045, 14.34], [-1.66, 5.572, 14.224], [-0.072, 2.629, 14.326], [-2.482, 3.325, 15.695], [-3.98, 6.164, 15.892], [-7.045, 4.76, 15.918], [-5.505, 1.89, 15.928], [-1.008, 0.485, 15.852], [-1.756, 5.459, 17.493], [-0.248, 2.628, 17.506], [-6.286, -0.228, 17.525], [-4.757, 4.033, 17.515], [-3.23, 1.205, 17.503], [-2.508, 3.335, 19.09], [-1.004, 0.489, 19.087], [-7.043, 4.752, 19.102], [-5.529, 1.916, 19.103], [-4.014, 6.182, 19.095], [-1.766, 5.461, 20.718], [-0.261, 2.631, 20.7], [-6.283, -0.225, 20.702], [-4.76, 4.043, 20.702], [-3.256, 1.211, 20.722]]}}], "notes_on_the_results": {"notes": ["in cell 1 some or most of the terminating atoms have left the carbon, so the face is no longer as it's named", "the relaxation of cell 1 stopped before it had settled, so those values aren't a fully relaxed interface's", "the search could add or remove atoms at the chemical potentials given, as if from a reservoir, and the interface energy includes what that gained; had the two crystals been their only source, with pure elements left over, the same cells would give −4.00 J/m², or less if those elements reacted in turn"]}, "run_times": ["structure search with the learned potential PET-MAD, 2 runs (114 to 247 atoms): 762 to 1,603 s each on 16 vCPUs (AMD EPYC, Intel Xeon).", "r²SCAN relaxation in our DFT code (247 atoms): 1,983 s on 16 vCPUs (AMD EPYC).", "r²SCAN single point in our DFT code (247 atoms): 1,376 s on 16 vCPUs (AMD EPYC)."]}